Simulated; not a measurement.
{"formula": "Sc4CoRh2Au", "space_group": "R-3m", "property": "Bader charges", "method": {"name": "r²SCAN, with Bader's analysis of the density", "program": "our DFT code", "known_error": "In our tests on over 100 crystals, our DFT code's and VASP's mean charges of an element differed by 0.01 e in the median, and by about 0.3 e at most, in perchlorates, where our DFT code's match a calculation with all the electrons."}, "notes": ["A Bader charge is not an oxidation state: in a salt it's usually smaller, and in an alloy it also counts how the atoms share the space.", "Our own script averages the atoms' charges, and gives any maximum of the density on a bond between two like atoms of a non-metal or metalloid to those atoms.", "Electrons between the atoms, as in an electride, count as an atom's unless the density has a maximum there.", "The values leave out spin–orbit coupling.", "The remaining notes are on the crystal's structure and ground state.", "r²SCAN puts the magnetic metals Cr, Fe and Co too low in energy beside many of their compounds, so one that has been made can seem unstable, most of all where that element is among its competing phases.", "r²SCAN can give a metal moments that are too large, or that the real one lacks, and can choose the wrong order."], "caution": "The crystal's structure or ground state is in some doubt; see the notes after the results.", "values": {"mean_charges_e": {"Sc": 1.56, "Co": -1.07, "Rh": -1.75, "Au": -1.67}, "mean_basin_volumes_Å3": {"Sc": 10.5, "Co": 19.4, "Rh": 24.9, "Au": 25.8}}, "structure": {"cell": {"a": 4.597, "c": 22.47}, "sites": [["Sc", "6c", 0, 0, 0.1211], ["Sc", "6c", 0, 0, 0.3715], ["Co", "3a", 0, 0, 0], ["Rh", "6c", 0, 0, 0.2503], ["Au", "3b", 0, 0, 0.5]], "relaxed_in": "r²SCAN", "starting_structure": "a calculated one from the Alexandria database"}, "ground_state": {"method": "r²SCAN", "program": "our DFT code", "energy_above_hull_meV_per_atom": 56, "magnetic_order": "antiferromagnetic", "kind_of_order_is_decided_in_this_method": false}, "notes_on_the_results": {"notes": ["The remaining notes are on the crystal's structure and ground state.", "The magnetic order is undecided, since the lowest states are too close to rank with confidence."]}, "run_times": {"this_property": ["Our DFT code, r²SCAN single point with Bader charges (16 atoms, 432 k-points, spin-polarised): 30 s on 16 vCPUs (AMD EPYC)."]}}